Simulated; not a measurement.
{"formula": "RhRuF6", "space_group": "P312", "property": "electric field gradients and quadrupole couplings", "method": {"name": "r²SCAN", "program": "dft", "known_error": "In our tests on 74 crystals, none a known magnet or with a U, 83 quadrupole couplings lay typically 10% from the measured ones, but small ones can be far off, and in four salts with nearly degenerate d orbitals Fe's Mössbauer splittings were mostly 1.6 to 3 times too large."}, "notes": ["The gradients are for atoms at rest. Vzz is the tensor's principal value of largest size. A coupling is the size of eQVzz/h, for the isotope's tabulated quadrupole moment Q (Stone, IAEA, INDC(NDS)-0833, 2021).", "The gradients are those of the magnetic state, whose order, uneven filling of the orbitals or slight distortion can give a site a gradient or an asymmetry that the structure's symmetry forbids. Where it makes a site's atoms differ, the largest is given. An NQR line leaves out the hyperfine field of that order, which would split it.", "The remaining notes are on the crystal's structure and ground state.", "r²SCAN can choose the wrong magnetic order, or give one to a crystal that really has none."], "caution": "The crystal's structure or ground state is in some doubt; see the notes after the results.", "structure": {"cell": {"a": 4.84, "c": 4.57}, "sites": [["Rh", "1a", 0, 0, 0], ["Ru", "1d", "1/3", "2/3", 0.5], ["F", "6l", 0.3438, 0.0057, 0.2476]], "relaxed_in": "r²SCAN", "starting_structure": "a calculated one from the Alexandria database"}, "values": {"sites": {"Rh": {"Vzz_1e21_V_per_m2": -0.182, "asymmetry": 0.08}, "Ru": {"Vzz_1e21_V_per_m2": 18.4, "asymmetry": 0.01, "Vzz_axis": "along c", "isotope": "101Ru", "quadrupole_coupling_size_MHz": 204, "highest_NQR_line_MHz": 61.3}, "F": {"Vzz_1e21_V_per_m2": 16.6, "asymmetry": 0.46}}}, "ground_state": {"method": "r²SCAN", "program": "dft", "energy_above_hull_meV_per_atom": 18, "magnetic_order": "antiferromagnetic", "kind_of_order_is_decided_in_this_method": false}, "notes_on_the_results": {"notes": ["By Löwdin's projections, Ru's d orbitals hold 6.17 electrons, and dxy + dx²−y² − (dxz + dyz)/2 − dz² is +0.54, with z along the axis of Vzz. These counts move charge from anions to cations, so they compare only between sites with like neighbours, and to about 0.03 electron. A positive imbalance makes Vzz more positive, but uneven p orbitals, which aren't counted, often outweigh it.", "The remaining notes are on the crystal's structure and ground state.", "The crystal lies 18 meV per atom above another structure of this formula, one from OQMD in space group R-3.", "The magnetic order is undecided, since the lowest states are too close to rank with confidence.", "The gap depends on the order: in r²SCAN and on the same k-points, another state, with a net moment of 1.0 μB per formula unit, has a gap that is 0.13 eV narrower.", "Without a U, the gap in r²SCAN of a compound with moments on an open d shell can be several times too narrow.", "The ground state leaves out spin–orbit coupling, which is strong on Ru, and can change or remove the moments, and with them the order and any gap."]}, "run_times": {"this_property": ["r²SCAN single point with electric field gradients (16 atoms, 256 k-points, spin-polarised): 30 s on 16 vCPUs (AMD EPYC).", "r²SCAN single point (16 atoms, 256 k-points, spin-polarised): 38 s on 16 vCPUs (AMD EPYC).", "Together these used 18 vCPU-minutes."]}}